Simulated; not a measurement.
{"formula": "Ge3N4", "space_group": "P6_3/m", "property": "point defect", "of": {"defect": "P on N's site", "site": ["N", "6h", 0.3306, 0.3028, 0.25]}, "method": {"name": "r²SCAN supercell at one k-point, searched from several starting structures in PBEsol, corrected for its size, and set against HSE06's band edges", "program": "VASP 6.6.1, with our DFT code for the band edges and the permittivity, and pydefect 0.10.1 for the correction", "known_error": "This sort of defect wasn't checked systematically, but donors' levels deeper than 0.1 eV were 0.4 eV from measured ones on average, and anion vacancies' 0.6 eV; formation energies were 0.5 eV off for Schottky and Frenkel pairs, nearly all in halides, and a like calculation of neutral oxygen vacancies was 0.8 eV off."}, "notes": ["The remaining notes are on the crystal's structure and ground state.", "The gap in r²SCAN is typically 20 to 30% too narrow, by our tests."], "caution": "Some of these results are doubtful; see the notes after them.", "values": {"host_band_gap_eV": 3.7, "stable_charges": [2, 1, 0], "transition_levels": [{"charges": "+2/+1", "above_valence_band_eV": 0.02, "below_conduction_band_eV": 3.68}, {"charges": "+1/0", "above_valence_band_eV": 1.03, "below_conduction_band_eV": 2.67}], "formation_energy_with_fermi_level_at_valence_band_top_eV": {"+2": 2.54, "+1": 2.56, "0": 3.6}, "formation_energy_with_fermi_level_in_mid_gap_eV": 3.6, "growth_for_these_energies": {"chemical_potentials_from_elements_at_0_K_eV": {"P": -0.65, "N": -0.29}, "in_equilibrium_with": ["elemental Ge", "solid P₃N₅ from the Materials Project"]}, "unpaired_electrons": {"+2": 0, "+1": 1, "0": 0}, "capture_of_a_carrier": {"charge_before": 1, "captures": "electron", "zero_phonon_line_eV": 2.67, "relaxation_energy_eV": 0.9, "mean_phonon_energy_meV": 50, "huang_rhys_factor": 18.2, "classical_barrier_to_nonradiative_capture_eV": 0.86, "emission_peak_if_radiative_eV": 1.77, "emission_width_at_300_K_eV": 0.58}}, "structure": {"cell": {"a": 8.044, "c": 3.08}, "sites": [["Ge", "6h", 0.1714, 0.4063, 0.25], ["N", "2c", "1/3", "2/3", 0.25], ["N", "6h", 0.3306, 0.3028, 0.25]], "relaxed_in": "r²SCAN", "starting_structure": "a calculated one from the Materials Project"}, "ground_state": {"method": "r²SCAN", "program": "our DFT code", "energy_above_hull_meV_per_atom": 0, "magnetic_order": "none"}, "notes_on_the_results": {"notes": ["Charges from +2 to −2 were calculated, in a supercell of 84 atoms whose images lie 10.1 Å apart. There, at one mean-value k-point, away from Γ, VASP relaxed 15 defect structures with PBEsol, and then, with r²SCAN, the best at each charge that the defect held. A relaxation stops, often at its first step in the second functional, once it is predicted to gain under 4 meV more in the first or 8 meV in the second, and that gain is counted. One that runs out of steps may have up to 50 meV left. The size correction (after Kumagai and Oba) uses a static permittivity of 9.2 to 9.4 by axis. Of two sites it is on the one that is lowest at a charge of 0, by 0.13 eV in PBEsol. Its other charges were started only there, and on another site its levels may differ.", "Aligned by the mean electrostatic potential, HSE06's valence-band top lies 0.63 eV below r²SCAN's, and its conduction-band bottom 0.33 eV above r²SCAN's, whose gap is 2.74 eV with the supercell's settings. Unless it is said below, a deep level stays put while those edges move, so its depth changes by that edge's shift.", "At a charge of 0, it has 3 Ge at 2.15 to 2.20 Å, where N had 3 Ge at 1.84 Å, and lies 0.5 Å off the site. At a charge of +1, with one unpaired electron and 60% of the atoms' spin on one P, it has 3 Ge at 2.18 to 2.37 Å, where N had 3 Ge at 1.84 Å, and lies 0.3 Å off the site, and one Ge atom has moved 0.8 Å away from the defect's site. At a charge of +2, it has 3 Ge at 2.21 to 2.44 Å, where N had 3 Ge at 1.84 Å, and lies 0.4 Å off the site, and one Ge atom has moved 0.8 Å away from the defect's site.", "By these energies the crystal can't form from N₂ at 1000 K and 1 bar (−1.03 eV for N), so the growth that needs the least of that gas is taken, whether or not it is the best.", "At a charge of +1 the defect can capture an electron from the conduction-band bottom, which frees 2.67 eV. The atoms then move, by 4.7 amu^½ Å in mass-weighted distance, and give 0.90 eV to phonons, so the emission peaks at 1.77 eV. Of that relaxation, 0.20 eV is the correction for the cell's size, mostly for the ions' polarisation beyond it. The motion and its forces are only those within the cell. By the forces that set off that motion, the phonons' mean energy is 50 meV, and so the Huang–Rhys factor is 18. That makes the band 0.50 eV wide at half its height in the cold, and 0.58 eV at 300 K. The two states' parabolas cross 0.86 eV up, which is the classical barrier to capture without light. Any error in HSE06's gap passes into these energies. Stiff modes rule the phonons' mean energy, so the Huang–Rhys factor is a lower bound. In our tests in GaN, this method's emission peaks were 0.15 to 0.9 eV too low.", "That near the valence-band top, and at so high a charge, (+2/+1) may not lie in the gap at all, given the error of the correction for the cell's size.", "The level (+2/+1) lies inside r²SCAN's own valence band, and would leave the gap if it moved with that edge to HSE06's. By this method, the last hole at a charge of +2 is bound hardly more deeply, if at all, than one that traps itself in the perfect crystal, which gains 0.29 eV with its self-interaction avoided. So it may belong or pass to the host, and that charge may not be stable. An electron that might trap itself beside it wasn't sought. Only the nearest neighbours are listed, so longer bonds may be left out. HSE06 often makes so wide a gap too narrow, by a few tenths of an eV or, in the widest, by over 2 eV, so levels may lie further from one edge or both than is given, and one just inside the true gap may be missed. The edges' error also passes into the formation energies of charged states, and of those with a shallow or localised carrier."]}, "run_times": {"this_property": ["Our DFT code, r²SCAN single point (14 atoms, 72 k-points): 7 s on 4 vCPUs (AMD EPYC).", "Our DFT code, HSE06 single point (14 atoms, 72 k-points): 19 s on 16 vCPUs (AMD EPYC).", "Our DFT code, r²SCAN single point with band energies (14 atoms, 160 k-points, bands at 4 k-points): 11 s on 4 vCPUs (AMD EPYC).", "Our DFT code, r²SCAN DFPT Γ-point phonons, permittivity and Born charges with their ground state (14 atoms, 144 k-points, further k-points of its own for the field's response): 40 s on 16 vCPUs (AMD EPYC).", "pydefect, finite-size charge corrections, 16 runs: 2 to 3 s each on 4 vCPUs (AMD EPYC), summing to 40 s.", "Its runs, timed or not, include those on the perfect crystal, and any on an element, but not those behind its hull of competing phases."]}}